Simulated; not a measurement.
{"series": "Ions by the loss of H from GeH2X2, in the gas", "what_changes": "the ligand X", "about": "These values are gathered from the members' own records, and the series may have further members that aren't given here. A pair of members is compared in the methods that have both. The methods disagree on it if two put it in opposite orders, each by more than any stated margin, and it's otherwise too close to tell if one is within that margin. Signs are counted likewise. A percentage is null where the mean size is within the margin. Agreement between methods doesn't show that they're right.", "quantities": [{"quantity": "the threshold at 0 K of dissociative attachment, with the electron on what is lost, in eV", "methods_and_checks": ["A threshold is the least energy that an electron has to bring for the parts at rest, with no barrier or resonance calculated, and a negative one means that the step gives out energy. Single points in PySCF, in a triple-zeta basis with diffuse functions (quadruple zeta for CCSD(T)), on ωB97X-D3(BJ) structures, with a shared spin–orbit shift and, unless the value is vertical, zero-point energy. A member may never have been made. Each ion has the lowest form that any start reached. Other isomers weren't searched for, and may lie lower. Thresholds of attachment aren't checked against measurements."], "members": [{"member": "e⁻ + GeH2Me2 → GeHMe2 + H⁻ (X = Me)", "ωB97M-V": 2.83, "PBE0-D3(BJ)": 2.9, "r²SCAN-D4": 2.82, "B2GP-PLYP-D3(BJ)": 3.04, "CCSD(T)": 2.93}, {"member": "e⁻ + GeH2Et2 → GeHEt2 + H⁻ (X = Et)", "ωB97M-V": 2.82, "PBE0-D3(BJ)": 2.88, "r²SCAN-D4": 2.8, "B2GP-PLYP-D3(BJ)": 3.03, "CCSD(T)": 2.92}, {"member": "e⁻ + GeH2F2 → GeHF2 + H⁻ (X = F)", "ωB97M-V": 2.73, "PBE0-D3(BJ)": 2.81, "r²SCAN-D4": 2.71, "B2GP-PLYP-D3(BJ)": 2.98, "CCSD(T)": 2.9}, {"member": "e⁻ + GeH2Cl2 → GeHCl2 + H⁻ (X = Cl)", "ωB97M-V": 2.61, "PBE0-D3(BJ)": 2.68, "r²SCAN-D4": 2.58, "B2GP-PLYP-D3(BJ)": 2.84, "CCSD(T)": 2.76}, {"member": "e⁻ + GeH2Br2 → GeHBr2 + H⁻ (X = Br)", "ωB97M-V": 2.54, "PBE0-D3(BJ)": 2.6, "r²SCAN-D4": 2.49, "B2GP-PLYP-D3(BJ)": 2.75, "CCSD(T)": 2.67}, {"member": "e⁻ + GeH2I2 → GeHI2 + H⁻ (X = I)", "ωB97M-V": 2.44, "PBE0-D3(BJ)": 2.49, "r²SCAN-D4": 2.38, "B2GP-PLYP-D3(BJ)": 2.63, "CCSD(T)": 2.55}, {"member": "e⁻ + GeH2(NH2)2 → GeH(NH2)2 + H⁻ (X = NH2, amido)", "ωB97M-V": 2.65, "PBE0-D3(BJ)": 2.7, "r²SCAN-D4": 2.58, "B2GP-PLYP-D3(BJ)": 2.88, "CCSD(T)": 2.78}, {"member": "e⁻ + GeH2(NMe2)2 → GeH(NMe2)2 + H⁻ (X = NMe2, dimethylamido)", "ωB97M-V": 2.64, "PBE0-D3(BJ)": 2.67, "r²SCAN-D4": 2.52, "B2GP-PLYP-D3(BJ)": 2.84, "CCSD(T)": 2.75}, {"member": "e⁻ + GeH2(OH)2 → GeH(OH)2 + H⁻ (X = OH, hydroxo)", "ωB97M-V": 2.7, "PBE0-D3(BJ)": 2.77, "r²SCAN-D4": 2.66, "B2GP-PLYP-D3(BJ)": 2.94, "CCSD(T)": 2.85}, {"member": "e⁻ + GeH2(OMe)2 → GeH(OMe)2 + H⁻ (X = OMe, methoxo)", "ωB97M-V": 2.71, "PBE0-D3(BJ)": 2.77, "r²SCAN-D4": 2.66, "B2GP-PLYP-D3(BJ)": 2.94, "CCSD(T)": 2.87}], "agreement": {"margin": 0.05, "all methods": {"on_each_member's_sign": {"agree": 10, "disagree": 0}, "on_each_pair's_order": {"agree": 33, "disagree": 0, "too_close_to_tell": 12}}, "PBE0-D3(BJ) against ωB97M-V": {"on_each_member's_sign": {"agree": 10, "disagree": 0}, "on_each_pair's_order": {"agree": 37, "disagree": 0, "too_close_to_tell": 8}, "mean_difference": 0.06, "mean_absolute_difference_as_percent_of_the_mean_size": 2.2, "mean_absolute_difference_in_changes_between_members_as_percent_of_their_mean_size": 11.4}, "r²SCAN-D4 against ωB97M-V": {"on_each_member's_sign": {"agree": 10, "disagree": 0}, "on_each_pair's_order": {"agree": 36, "disagree": 0, "too_close_to_tell": 9}, "mean_difference": -0.047, "mean_absolute_difference_as_percent_of_the_mean_size": 1.8, "mean_absolute_difference_in_changes_between_members_as_percent_of_their_mean_size": 25.4}, "B2GP-PLYP-D3(BJ) against ωB97M-V": {"on_each_member's_sign": {"agree": 10, "disagree": 0}, "on_each_pair's_order": {"agree": 36, "disagree": 0, "too_close_to_tell": 9}, "mean_difference": 0.22, "mean_absolute_difference_as_percent_of_the_mean_size": 8.2, "mean_absolute_difference_in_changes_between_members_as_percent_of_their_mean_size": 15.8}, "CCSD(T) against ωB97M-V": {"on_each_member's_sign": {"agree": 10, "disagree": 0}, "on_each_pair's_order": {"agree": 34, "disagree": 0, "too_close_to_tell": 11}, "mean_difference": 0.131, "mean_absolute_difference_as_percent_of_the_mean_size": 4.9, "mean_absolute_difference_in_changes_between_members_as_percent_of_their_mean_size": 21.6}}}, {"quantity": "the threshold at 0 K of dissociative ionisation, in eV", "methods_and_checks": ["A threshold is the least energy that an electron has to bring for the parts at rest, with no barrier or resonance calculated, and a negative one means that the step gives out energy. Single points in PySCF, in a triple-zeta basis with diffuse functions (quadruple zeta for CCSD(T)), on ωB97X-D3(BJ) structures, with a shared spin–orbit shift and, unless the value is vertical, zero-point energy. A member may never have been made. Each ion has the lowest form that any start reached. Other isomers weren't searched for, and may lie lower. The check that follows covers only the members that are marked as within it. On 16 measured thresholds of dissociative ionisation (of halomethanes, three hydrides and three carbonyls), ωB97M-V is off by a mean of 0.25 eV (2.1%), which passes the limit of 3% that was set beforehand, as do its trends."], "members": [{"member": "e⁻ + GeH2Me2 → GeHMe2⁺ + H + 2 e⁻ (X = Me)", "ωB97M-V": 10.28, "PBE0-D3(BJ)": 10.22, "r²SCAN-D4": 10.34, "B2GP-PLYP-D3(BJ)": 10.25, "CCSD(T)": 10.43}, {"member": "e⁻ + GeH2Et2 → GeHEt2⁺ + H + 2 e⁻ (X = Et)", "ωB97M-V": 10.09, "PBE0-D3(BJ)": 10.0, "r²SCAN-D4": 10.12, "B2GP-PLYP-D3(BJ)": 10.05, "CCSD(T)": 10.24}, {"member": "e⁻ + GeH2F2 → GeHF2⁺ + H + 2 e⁻ (X = F)", "ωB97M-V": 12.45, "PBE0-D3(BJ)": 12.42, "r²SCAN-D4": 12.48, "B2GP-PLYP-D3(BJ)": 12.44, "CCSD(T)": 12.54}, {"member": "e⁻ + GeH2Cl2 → GeHCl2⁺ + H + 2 e⁻ (X = Cl)", "ωB97M-V": 11.54, "PBE0-D3(BJ)": 11.48, "r²SCAN-D4": 11.54, "B2GP-PLYP-D3(BJ)": 11.5, "CCSD(T)": 11.62}, {"member": "e⁻ + GeH2Br2 → GeHBr2⁺ + H + 2 e⁻ (X = Br)", "ωB97M-V": 11.24, "PBE0-D3(BJ)": 11.14, "r²SCAN-D4": 11.2, "B2GP-PLYP-D3(BJ)": 11.15, "CCSD(T)": 11.3}, {"member": "e⁻ + GeH2I2 → GeHI2⁺ + H + 2 e⁻ (X = I)", "ωB97M-V": 10.83, "PBE0-D3(BJ)": 10.69, "r²SCAN-D4": 10.73, "B2GP-PLYP-D3(BJ)": 10.66, "CCSD(T)": 10.82}, {"member": "e⁻ + GeH2(NH2)2 → GeH(NH2)2⁺ + H + 2 e⁻ (X = NH2, amido)", "ωB97M-V": 9.66, "PBE0-D3(BJ)": 9.59, "r²SCAN-D4": 9.65, "B2GP-PLYP-D3(BJ)": 9.6, "CCSD(T)": 9.74}, {"member": "e⁻ + GeH2(NMe2)2 → GeH(NMe2)2⁺ + H + 2 e⁻ (X = NMe2, dimethylamido)", "ωB97M-V": 9.25, "PBE0-D3(BJ)": 9.13, "r²SCAN-D4": 9.16, "B2GP-PLYP-D3(BJ)": 9.09, "CCSD(T)": 9.22}, {"member": "e⁻ + GeH2(OH)2 → GeH(OH)2⁺ + H + 2 e⁻ (X = OH, hydroxo)", "ωB97M-V": 10.91, "PBE0-D3(BJ)": 10.85, "r²SCAN-D4": 10.91, "B2GP-PLYP-D3(BJ)": 10.86, "CCSD(T)": 10.99}, {"member": "e⁻ + GeH2(OMe)2 → GeH(OMe)2⁺ + H + 2 e⁻ (X = OMe, methoxo)", "ωB97M-V": 10.51, "PBE0-D3(BJ)": 10.44, "r²SCAN-D4": 10.47, "B2GP-PLYP-D3(BJ)": 10.39, "CCSD(T)": 10.55}], "agreement": {"margin": 0.05, "all methods": {"on_each_member's_sign": {"agree": 10, "disagree": 0}, "on_each_pair's_order": {"agree": 45, "disagree": 0}}, "PBE0-D3(BJ) against ωB97M-V": {"on_each_member's_sign": {"agree": 10, "disagree": 0}, "on_each_pair's_order": {"agree": 45, "disagree": 0}, "mean_difference": -0.08, "mean_absolute_difference_as_percent_of_the_mean_size": 0.7, "mean_absolute_difference_in_changes_between_members_as_percent_of_their_mean_size": 3.4}, "r²SCAN-D4 against ωB97M-V": {"on_each_member's_sign": {"agree": 10, "disagree": 0}, "on_each_pair's_order": {"agree": 45, "disagree": 0}, "mean_difference": -0.016, "mean_absolute_difference_as_percent_of_the_mean_size": 0.4, "mean_absolute_difference_in_changes_between_members_as_percent_of_their_mean_size": 5.5}, "B2GP-PLYP-D3(BJ) against ωB97M-V": {"on_each_member's_sign": {"agree": 10, "disagree": 0}, "on_each_pair's_order": {"agree": 45, "disagree": 0}, "mean_difference": -0.077, "mean_absolute_difference_as_percent_of_the_mean_size": 0.7, "mean_absolute_difference_in_changes_between_members_as_percent_of_their_mean_size": 5.8}, "CCSD(T) against ωB97M-V": {"on_each_member's_sign": {"agree": 10, "disagree": 0}, "on_each_pair's_order": {"agree": 45, "disagree": 0}, "mean_difference": 0.069, "mean_absolute_difference_as_percent_of_the_mean_size": 0.7, "mean_absolute_difference_in_changes_between_members_as_percent_of_their_mean_size": 6.1}}}, {"quantity": "the threshold at 0 K of dissociative attachment, with the electron on what remains, in eV", "methods_and_checks": ["A threshold is the least energy that an electron has to bring for the parts at rest, with no barrier or resonance calculated, and a negative one means that the step gives out energy. Single points in PySCF, in a triple-zeta basis with diffuse functions (quadruple zeta for CCSD(T)), on ωB97X-D3(BJ) structures, with a shared spin–orbit shift and, unless the value is vertical, zero-point energy. A member may never have been made. Each ion has the lowest form that any start reached. Other isomers weren't searched for, and may lie lower. Thresholds of attachment aren't checked against measurements."], "members": [{"member": "e⁻ + GeH2Me2 → GeHMe2⁻ + H (X = Me)", "ωB97M-V": 2.32, "PBE0-D3(BJ)": 2.31, "r²SCAN-D4": 2.3, "B2GP-PLYP-D3(BJ)": 2.35, "CCSD(T)": 2.36}, {"member": "e⁻ + GeH2Et2 → GeHEt2⁻ + H (X = Et)", "ωB97M-V": 2.23, "PBE0-D3(BJ)": 2.23, "r²SCAN-D4": 2.21, "B2GP-PLYP-D3(BJ)": 2.27, "CCSD(T)": 2.27}, {"member": "e⁻ + GeH2F2 → GeHF2⁻ + H (X = F)", "ωB97M-V": 0.83, "PBE0-D3(BJ)": 0.85, "r²SCAN-D4": 0.88, "B2GP-PLYP-D3(BJ)": 0.92, "CCSD(T)": 0.99}, {"member": "e⁻ + GeH2Cl2 → GeHCl2⁻ + H (X = Cl)", "ωB97M-V": 0.33, "PBE0-D3(BJ)": 0.34, "r²SCAN-D4": 0.36, "B2GP-PLYP-D3(BJ)": 0.38, "CCSD(T)": 0.45}, {"member": "e⁻ + GeH2Br2 → GeHBr2⁻ + H (X = Br)", "ωB97M-V": 0.15, "PBE0-D3(BJ)": 0.15, "r²SCAN-D4": 0.17, "B2GP-PLYP-D3(BJ)": 0.19, "CCSD(T)": 0.24}, {"member": "e⁻ + GeH2I2 → GeHI2⁻ + H (X = I)", "ωB97M-V": -0.07, "PBE0-D3(BJ)": -0.06, "r²SCAN-D4": -0.04, "B2GP-PLYP-D3(BJ)": -0.01, "CCSD(T)": 0.03}, {"member": "e⁻ + GeH2(NH2)2 → GeH(NH2)2⁻ + H (X = NH2, amido)", "ωB97M-V": 1.97, "PBE0-D3(BJ)": 1.98, "r²SCAN-D4": 1.97, "B2GP-PLYP-D3(BJ)": 2.02, "CCSD(T)": 2.04}, {"member": "e⁻ + GeH2(NMe2)2 → GeH(NMe2)2⁻ + H (X = NMe2, dimethylamido)", "ωB97M-V": 1.71, "PBE0-D3(BJ)": 1.71, "r²SCAN-D4": 1.68, "B2GP-PLYP-D3(BJ)": 1.77, "CCSD(T)": 1.79}, {"member": "e⁻ + GeH2(OH)2 → GeH(OH)2⁻ + H (X = OH, hydroxo)", "ωB97M-V": 1.51, "PBE0-D3(BJ)": 1.53, "r²SCAN-D4": 1.54, "B2GP-PLYP-D3(BJ)": 1.58, "CCSD(T)": 1.63}, {"member": "e⁻ + GeH2(OMe)2 → GeH(OMe)2⁻ + H (X = OMe, methoxo)", "ωB97M-V": 1.32, "PBE0-D3(BJ)": 1.33, "r²SCAN-D4": 1.34, "B2GP-PLYP-D3(BJ)": 1.41, "CCSD(T)": 1.45}], "agreement": {"margin": 0.05, "all methods": {"on_each_member's_sign": {"agree": 9, "disagree": 0, "too_close_to_tell": 1}, "on_each_pair's_order": {"agree": 45, "disagree": 0}}, "PBE0-D3(BJ) against ωB97M-V": {"on_each_member's_sign": {"agree": 10, "disagree": 0}, "on_each_pair's_order": {"agree": 45, "disagree": 0}, "mean_difference": 0.007, "mean_absolute_difference_as_percent_of_the_mean_size": 0.7, "mean_absolute_difference_in_changes_between_members_as_percent_of_their_mean_size": 1.0}, "r²SCAN-D4 against ωB97M-V": {"on_each_member's_sign": {"agree": 9, "disagree": 0, "too_close_to_tell": 1}, "on_each_pair's_order": {"agree": 45, "disagree": 0}, "mean_difference": 0.011, "mean_absolute_difference_as_percent_of_the_mean_size": 2.0, "mean_absolute_difference_in_changes_between_members_as_percent_of_their_mean_size": 3.0}, "B2GP-PLYP-D3(BJ) against ωB97M-V": {"on_each_member's_sign": {"agree": 9, "disagree": 0, "too_close_to_tell": 1}, "on_each_pair's_order": {"agree": 45, "disagree": 0}, "mean_difference": 0.058, "mean_absolute_difference_as_percent_of_the_mean_size": 4.7, "mean_absolute_difference_in_changes_between_members_as_percent_of_their_mean_size": 2.3}, "CCSD(T) against ωB97M-V": {"on_each_member's_sign": {"agree": 9, "disagree": 0, "too_close_to_tell": 1}, "on_each_pair's_order": {"agree": 45, "disagree": 0}, "mean_difference": 0.095, "mean_absolute_difference_as_percent_of_the_mean_size": 7.6, "mean_absolute_difference_in_changes_between_members_as_percent_of_their_mean_size": 4.4}}}]}